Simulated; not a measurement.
{"formula": "TiVRu", "space_group": "Cmcm", "property": "orbital make-up of the electronic states", "method": {"name": "r²SCAN, with Löwdin's projections of the states", "program": "our DFT code", "known_error": "In our tests on 61 crystals, our DFT code and VASP agreed within 0.05 eV on a centre and 1 point on a share nine times in ten, but another choice of orbitals often changes a share by 10 to 60% of itself, and typically moves a centre by 0.1 eV, or by 0.3 for an early metal's d and 0.7 for a metal's p."}, "notes": ["Our DFT code projects the states on free atoms' orbitals, made orthogonal by Löwdin's method, and our own script averages over energy, so counts and shares are approximate.", "A shell's centre is the mean energy of the middle 80% of its filled states, over all its element's atoms, and its marks are the means around their 10% and 90% points. Its count includes its share of the bonds, so a formally empty shell has one too.", "Energies are from the Fermi level, and states are counted down to −12 eV, or −17 for Ti 3d and V 3d. A shell may have gaps between its marks, so its centre is a mean and needn't be a level. Weight in a distant band can pull a mark far out, and the centre too.", "Densities of states are of both spins, and are converged to about 5%, except beside narrow peaks and in dips. Those at the Fermi level are averaged over about 0.1 eV, so beside a steep edge they take in its tail.", "The rest of the states lies in shells that aren't named, such as most elements' outer s, or in no orbital, as between the atoms. Most metals' empty p shells aren't projected on, so their neighbours' counts and shares take in part of that weight."], "values": {"filled_shells": {"Ti 3d": {"electrons_per_atom": 2.9, "centre_eV": -1.97, "lower_mark_eV": -4.1, "upper_mark_eV": -0.6}, "V 3d": {"electrons_per_atom": 3.9, "centre_eV": -1.78, "lower_mark_eV": -3.8, "upper_mark_eV": -0.5}, "Ru 4d": {"electrons_per_atom": 7.4, "centre_eV": -3.04, "lower_mark_eV": -4.4, "upper_mark_eV": -1.4}}, "states_at_the_fermi_level_per_eV_per_atom": 0.41, "mean_states_per_eV_per_atom_in_ranges_from_the_fermi_level": {"−1.5 to 0 eV": 1.06, "−0.3 to 0 eV": 0.51, "0 to 0.3 eV": 0.4, "0 to 1.5 eV": 1.07}, "shares_at_the_fermi_level_percent": {"V 3d": 41, "Ti 3d": 25, "Ru 4d": 15, "the rest": 19}, "states_at_the_fermi_level_per_eV_per_atom_of_its_element": {"Ti 3d": 0.31, "V 3d": 0.5, "Ru 4d": 0.18}}, "structure": {"cell": {"a": 4.263, "b": 9.334, "c": 4.247}, "sites": [["Ti", "4c", 0, 0.0903, 0.25], ["V", "4c", 0, 0.4156, 0.25], ["Ru", "4c", 0, 0.7512, 0.25]], "relaxed_in": "r²SCAN", "starting_structure": "a calculated one from the Alexandria database"}, "ground_state": {"method": "r²SCAN", "program": "our DFT code", "energy_above_hull_meV_per_atom": 73, "magnetic_order": "none"}, "notes_on_the_results": {"notes": ["Within 1.5 eV of the Fermi level the density of states, per eV and atom and averaged over about 0.1 eV, is highest (2.01) at +1.20 eV. Within 1.5 eV of the Fermi level it is lowest (0.39) at +0.10 eV."]}, "run_times": {"this_property": ["Our DFT code, r²SCAN single point with density of states (6 atoms, 9×9×9 k-mesh, 4,624-point k-mesh for the density of states): 13 s on 16 vCPUs (AMD EPYC)."]}}